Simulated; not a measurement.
{"formula": "BaCaRh2N2", "space_group": "P-4m2", "property": "electric field gradients and quadrupole couplings", "method": {"name": "r²SCAN", "program": "dft", "known_error": "In our tests on 74 crystals, 83 quadrupole couplings of various elements lay typically 10% from the measured ones, and within 25% four times in five, though small ones can be far off."}, "notes": ["The gradients are for atoms at rest. Vzz is the tensor's principal value of largest size. A coupling is the size of eQVzz/h, for the isotope's tabulated quadrupole moment Q (Stone, IAEA, INDC(NDS)-0833, 2021)."], "caution": "Some of these results are doubtful; see the notes after them.", "values": {"sites": {"Ba": {"Vzz_1e21_V_per_m2": -14.6, "asymmetry": 0.0, "isotope": "137Ba", "quadrupole_coupling_size_MHz": 83.1, "highest_NQR_line_MHz": 41.5}, "Ca": {"Vzz_1e21_V_per_m2": -0.31, "asymmetry": 0.0, "isotope": "43Ca", "quadrupole_coupling_size_MHz": 0.305, "highest_NQR_line_MHz": 0.065}, "Rh": {"Vzz_1e21_V_per_m2": -13.8, "asymmetry": 0.03}, "N": {"Vzz_1e21_V_per_m2": -4.78, "asymmetry": 0.07, "Vzz_axis": "at right angles to c (towards a neighbouring Rh)", "isotope": "14N", "quadrupole_coupling_size_MHz": 2.36, "highest_NQR_line_MHz": 1.81}}}, "structure": {"cell": {"a": 3.763, "c": 7.772}, "sites": [["Ba", "1a", 0, 0, 0], ["Ca", "1d", 0, 0, 0.5], ["Rh", "2f", 0.5, 0.5, 0.2862], ["N", "2g", 0, 0.5, 0.2829]], "relaxed_in": "r²SCAN", "starting_structure": "a calculated one from the Open Quantum Materials Database"}, "ground_state": {"method": "r²SCAN", "program": "dft", "energy_above_hull_meV_per_atom": 6, "magnetic_order": "none"}, "notes_on_the_results": {"notes": ["Among the atoms of N, Vzz lies along 2 different directions.", "By Löwdin's projections, N's p orbital along the axis of Vzz holds 1.47 electrons, and the two across it 1.32 each on average. These counts move charge from anions to cations, so they compare only between sites with like neighbours, and to about 0.03 electron. In our tests an imbalance of under 0.2 electron followed the gradient poorly.", "At Ba, Ca and Rh, a coarser mesh of k-points may change the gradient by up to a quarter, or by 0.04 × 10²¹ V/m² where it is small."]}, "run_times": {"this_property": ["r²SCAN single point with electric field gradients (6 atoms, 3,584 k-points): 16 s on 16 vCPUs (AMD EPYC).", "r²SCAN single point with electric field gradients (6 atoms, 1,690 k-points): 30 s on 4 vCPUs (AMD EPYC).", "r²SCAN single point (6 atoms, 784 k-points): 21 s on 4 vCPUs (AMD EPYC).", "Together these used 7.7 vCPU-minutes."]}}